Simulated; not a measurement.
{"formula": "Ni3Mo2O8(TeO3)", "space_group": "C2/m", "property": "magnetic ordering temperature, exchange couplings and magnons", "method": {"name": "r²SCAN+U (U = 2.4 eV on Ni and 2.7 eV on Mo) fit to collinear orders' energies, with a classical Monte Carlo", "program": "The DFT code and UppASD 6.0.2", "known_error": "On oxides and fluorides with a U it was mostly too low, and came within a quarter of the measured ordering temperature for 7 of 9 in our first test but only 1 of 11 in a second, where it gave 0.1 to 2 times the measured one, and it was far too high for a ferromagnetic iodide."}, "notes": ["The couplings are from the energies of collinear orders, with the relaxed crystal held. 24 runs were made, in cells of up to 68 atoms. The k-meshes have 12 to 30 points.", "The magnons are from linear spin-wave theory without anisotropy.", "The Curie–Weiss temperature is much rougher than an ordering temperature, and can have the wrong sign where couplings compete.", "A coupling's neighbours are the number of such pairs that an atom of its first site has, on average.", "With the same couplings, quantum spins S would have mean-field and Curie–Weiss temperatures (S + 1)/S times as large as these classical ones.", "With a U the couplings and magnons may still be too strong. Classical spins order too low, which can hide that in the temperature.", "An element's sites are numbered as they come in the structure.", "The values leave out spin–orbit coupling.", "The remaining notes are on the crystal's structure and ground state.", "In our tests on oxides of divalent Mn or Ni, the gap in r²SCAN with a U was mostly too narrow, by up to 1.8 eV.", "r²SCAN+U can choose the wrong magnetic order, or give one to a crystal that really has none."], "caution": "Some of these results are doubtful; see the notes after them.", "values": {"neel_temperature_K": 9.3, "mean_field_temperature_K": 19, "curie_weiss_temperature_K": 6.6, "model_keeps_the_order": true, "magnon_bandwidth_meV": 7.9, "fastest_magnon_speed_km_per_s": 1.1, "slowest_magnon_speed_km_per_s": 0.23, "mean_spins_with_what_they_induce_μB": {"Ni1": 2.0, "Ni2": 2.0}, "chief_couplings": [{"pair": "Ni1–Ni2", "distance_Å": 3.02, "neighbours": 2, "spins": "parallel", "J_meV": 1.62}, {"pair": "Ni1–Ni2", "distance_Å": 5.56, "neighbours": 2, "spins": "opposed", "J_meV": -0.43}, {"pair": "Ni1–Ni2", "distance_Å": 5.67, "neighbours": 2, "spins": "opposed", "J_meV": -0.39}, {"pair": "Ni1–Ni2", "distance_Å": 6.04, "neighbours": 2, "spins": "parallel", "J_meV": -0.25}, {"pair": "Ni2–Ni2", "distance_Å": 3.03, "neighbours": 1, "spins": "parallel", "J_meV": 1.3}, {"pair": "Ni2–Ni2", "distance_Å": 3.08, "neighbours": 1, "spins": "parallel", "J_meV": 0.87}, {"pair": "Ni2–Ni2", "distance_Å": 4.72, "neighbours": 1, "spins": "opposed", "J_meV": -0.87}, {"pair": "Ni2–Ni2", "distance_Å": 4.97, "neighbours": 2, "spins": "opposed", "J_meV": 0.15}, {"pair": "Ni2–Ni2", "distance_Å": 5.17, "neighbours": 2, "spins": "parallel", "J_meV": 0.12}, {"pair": "Ni2–Ni2", "distance_Å": 5.63, "neighbours": 1, "spins": "opposed", "J_meV": -0.32}, {"pair": "Ni2–Ni2", "distance_Å": 5.69, "neighbours": 1, "spins": "parallel", "J_meV": -0.26}, {"pair": "Ni2–Ni2", "distance_Å": 6.21, "neighbours": 1, "spins": "opposed", "J_meV": 0.21}]}, "structure": {"cell": {"a": 9.581, "b": 8.772, "c": 10.097, "beta": 103.41}, "sites": [["Ni", "4i", 0.2391, 0, 0.8901], ["Ni", "8j", 0.2379, 0.1755, 0.6322], ["Mo", "4g", 0, 0.2856, 0], ["Mo", "4i", 0.4667, 0, 0.2628], ["Te", "4i", 0.0841, 0, 0.3154], ["O", "4i", 0.1191, 0, 0.692], ["O", "4i", 0.3682, 0, 0.6052], ["O", "4i", 0.3943, 0, 0.0642], ["O", "8j", 0.1157, 0.1633, 0.9429], ["O", "8j", 0.1195, 0.3461, 0.1698], ["O", "8j", 0.1269, 0.3436, 0.6969], ["O", "8j", 0.1349, 0.1657, 0.4325]], "relaxed_in": "r²SCAN+U (U = 2.4 eV on Ni and 2.7 eV on Mo)", "starting_structure": "a measured one from the Crystallography Open Database"}, "ground_state": {"method": "r²SCAN+U", "program": "dft", "energy_above_hull_meV_per_atom": 0, "magnetic_order": "antiferromagnetic"}, "notes_on_the_results": {"notes": ["They are fitted to E = −Σ J e·e over pairs of unit vectors, so a positive J favours parallel spins. There are 16 couplings, out to 6.3 Å, which take in those of longer bonds. Of the couplings, 4 are too small to tell from none, and taken as none. The fit misses the energies by 0.07 meV per spin, where those energies span 4.9 meV per spin. So large a misfit could hide weak couplings that matter, so the results are rough.", "All of one atom's couplings add up to: Ni1 +4.38, Ni2 +5.02 meV. In such a sum each counts as positive where it favours this order. In the model, parallel spins lie 1.6 meV per spin above this order, with the structure held.", "In the model this order is stable against every small turn, so no spiral, canting or other order lies lower."]}, "run_times": {"this_property": ["r²SCAN+U single point, 24 runs (spin-polarised): from 15 s (34 atoms, 30 k-points) to 65 s (68 atoms, 18 k-points) on 16 vCPUs (AMD EPYC), summing to 13 min.", "UppASD, classical Heisenberg Monte Carlo temperature scan with the model's ground state and spin waves (12 spins and 72 couplings per cell, supercells of some thousands of spins): 40 s on 16 vCPUs (AMD EPYC).", "Together these used 3.7 vCPU-hours."]}}